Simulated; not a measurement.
{"film": "amorphous In–Ga oxide (In:Ga = 3:1)", "defect": "none", "method": "Plane-wave PAW DFT in VASP 6.6.1, with the potentials In_d, Ga_d_GW, Zn, O and H, at 450 eV, in a periodic amorphous cell of about 72 metal atoms, made self-consistent at the one k-point (¼, ¼, ¼). Each run begins with a rough one in PBEsol, which in a charged cell gives a BRMIX warning, as it starts from neutral atoms. Every run is a single point at a structure that r²SCAN relaxed in our DFT code, in a cell that a learned potential had quenched. r²SCAN and LAK are meta-GGAs, and HSE06 is a screened hybrid. A shift is a core electron's binding energy, as XPS sees it, less its element's mean in the perfect cell. An initial-state shift has no hole, and is that of the depth of r²SCAN's 1s level, for the metals too. A shift with the hole comes from the cost in total energy of taking an electron from one atom's O 1s, In 3d, Ga 2p or Zn 2p shell and out of the cell, while the valence electrons relax, without spin, and the atoms and the other core electrons are held. That cost less the 1s level's depth is set against its mean over eight O, or two atoms of that metal, drawn at random from the perfect cell, and the difference is added to the initial-state shift. So a cell's drawn atoms of one element have the same mean shift in every method, and the methods' agreement on the metals is partly by construction. The crystals were relaxed in r²SCAN in VASP, and then run likewise. In, Ga and Zn count as bonded to O within 2.65, 2.35 and 2.5 Å, and to H within 2.45, 2.2 and 2.25, and H to O within 1.3.", "film's_making": "The film is modelled by 8 cubic, periodic and stoichiometric cells of 180 atoms, with no surface and no hydrogen of their own. A learned potential cooled each from a melt, at 10 K/ps from 1,900 to 700 K, at no pressure. r²SCAN relaxed the cells to zero pressure, though a cube keeps a shear stress of about 1 GPa, and aged them: it put a vacancy (neutral, and +2) or a proton at each O, or a hydride beside each metal atom, relaxed, undid that and relaxed again, and kept any form that was over 0.04 eV lower with no O–O or metal–metal bond. A wider search can still find lower ones. A sputtered or ALD film isn't made so, and its structure may differ.", "known_errors": "An initial-state shift can have the wrong sign beside a defect: in our first 450 or so defects, r²SCAN's hole added 0.4 to 1.0 eV at a hydroxyl, and took 0.3 to 1.0 eV from a metal with trapped electrons, 0.2 ± 0.1 from a hydride's metal and 0.1 ± 0.2 from an O beside a vacancy. Beside a charged defect that was alone, with no free carriers, the shifts would be roughly 0.2 eV higher for each positive charge and lower for each negative one, which can be 100% of them, and that isn't added. The few drawn atoms leave the zero of the shifts with a hole unsure by about 0.04 eV, or 8% of a shift of 0.5 eV. In five defects' cells, a cutoff of 600 eV or four k-points moved r²SCAN's shifts by at most 0.01 eV, or 2% of their mean size. Between gases, such shifts were within about 5% of those of PySCF with all electrons, though each metal had only two or three gases. No larger cell was tried, and no second code has repeated a film.", "lab_check": "Against hydroxyls' measured O 1s shifts in eight crystalline hydroxides and oxyhydroxides, r²SCAN's were 14% (0.16 eV) off on average, mostly too small, which passes our bar of 25%. LAK's and HSE06's were 12% off. In amorphous InGaZnO₄, ZnGa₂O₄ and ZnAl₂O₄, seven separations of O 1s from a metal's line, less the same in that metal's own oxide, were 92% (0.23 eV) off in r²SCAN, which misses that bar, though the sources themselves scatter by 0.1 to 0.3 eV. The shifts of metal–metal bonds in GaSe and InSe had the right sign and were 33% too small, but are too few for a test. No shift at a vacancy or a hydride was checked.", "series": "XPS shifts: perfect cells of amorphous In–Ga oxide (In:Ga = 3:1)", "cell": {"name": "cell 3", "atoms": "In54 Ga18 O108", "side_Å": 13.35, "film's_density_g/cm³": 6.51}, "atoms": [{"line": "In 3d of atom 0", "neighbours": "O at 2.05, 2.14, 2.15, 2.19 and 2.19 Å; nearest metal Ga at 3.11 Å", "initial-state_shift_in_r²SCAN_eV": 0.37, "shift_with_the_hole_eV": {"r²SCAN": 0.35, "LAK": 0.36, "HSE06": 0.37}}, {"line": "In 3d of atom 42", "neighbours": "O at 2.12, 2.13, 2.13, 2.19, 2.25 and 2.28 Å; nearest metal In at 3.19 Å", "initial-state_shift_in_r²SCAN_eV": -0.33, "shift_with_the_hole_eV": {"r²SCAN": -0.32, "LAK": -0.33, "HSE06": -0.33}}, {"line": "Ga 2p of atom 55", "neighbours": "O at 1.84, 1.84, 1.90 and 1.93 Å; nearest metal In at 3.03 Å", "initial-state_shift_in_r²SCAN_eV": 0.29, "shift_with_the_hole_eV": {"r²SCAN": 0.3, "LAK": 0.29, "HSE06": 0.31}}, {"line": "Ga 2p of atom 60", "neighbours": "O at 1.82, 1.85, 1.85 and 1.93 Å; nearest metal In at 3.16 Å", "initial-state_shift_in_r²SCAN_eV": 0.07, "shift_with_the_hole_eV": {"r²SCAN": 0.06, "LAK": 0.07, "HSE06": 0.05}}, {"line": "O 1s of atom 98", "neighbours_(and_how_many_O_each_metal_has)": "Ga at 1.90 Å (4 O), In at 2.11 Å (5 O), In at 2.25 Å (6 O), In at 2.33 Å (6 O)", "initial-state_shift_in_r²SCAN_eV": 0.42, "shift_with_the_hole_eV": {"r²SCAN": 0.49, "LAK": 0.49, "HSE06": 0.49}}, {"line": "O 1s of atom 111", "neighbours_(and_how_many_O_each_metal_has)": "Ga at 1.82 Å (4 O), In at 2.08 Å (5 O), In at 2.13 Å (5 O)", "initial-state_shift_in_r²SCAN_eV": 0.08, "shift_with_the_hole_eV": {"r²SCAN": 0.22, "LAK": 0.21, "HSE06": 0.23}}, {"line": "O 1s of atom 112", "neighbours_(and_how_many_O_each_metal_has)": "In at 2.13 Å (5 O), In at 2.16 Å (6 O), In at 2.22 Å (5 O), In at 2.31 Å (6 O)", "initial-state_shift_in_r²SCAN_eV": 0.52, "shift_with_the_hole_eV": {"r²SCAN": 0.33, "LAK": 0.33, "HSE06": 0.34}}, {"line": "O 1s of atom 123", "neighbours_(and_how_many_O_each_metal_has)": "Ga at 1.90 Å (5 O), In at 2.10 Å (5 O), In at 2.20 Å (6 O), In at 2.32 Å (6 O)", "initial-state_shift_in_r²SCAN_eV": 0.22, "shift_with_the_hole_eV": {"r²SCAN": 0.33, "LAK": 0.3, "HSE06": 0.32}}, {"line": "O 1s of atom 130", "neighbours_(and_how_many_O_each_metal_has)": "In at 2.12 Å (5 O), In at 2.17 Å (6 O), In at 2.17 Å (5 O)", "initial-state_shift_in_r²SCAN_eV": 0.16, "shift_with_the_hole_eV": {"r²SCAN": -0.04, "LAK": -0.04, "HSE06": -0.05}}, {"line": "O 1s of atom 141", "neighbours_(and_how_many_O_each_metal_has)": "Ga at 1.92 Å (4 O), In at 2.07 Å (5 O), In at 2.24 Å (6 O)", "initial-state_shift_in_r²SCAN_eV": 0.48, "shift_with_the_hole_eV": {"r²SCAN": 0.41, "LAK": 0.43, "HSE06": 0.42}}, {"line": "O 1s of atom 171", "neighbours_(and_how_many_O_each_metal_has)": "Ga at 1.82 Å (4 O), In at 2.19 Å (6 O), In at 2.31 Å (6 O), In at 2.41 Å (6 O)", "initial-state_shift_in_r²SCAN_eV": 0.44, "shift_with_the_hole_eV": {"r²SCAN": 0.5, "LAK": 0.5, "HSE06": 0.48}}, {"line": "O 1s of atom 176", "neighbours_(and_how_many_O_each_metal_has)": "Ga at 1.82 Å (4 O), In at 2.14 Å (5 O), In at 2.19 Å (5 O)", "initial-state_shift_in_r²SCAN_eV": 0.11, "shift_with_the_hole_eV": {"r²SCAN": 0.2, "LAK": 0.2, "HSE06": 0.19}}], "initial-state_shifts_of_all_its_atoms_in_r²SCAN_eV": {"In": {"atoms": 54, "standard_deviation": 0.26, "least": -0.79, "most": 0.42, "mean_by_neighbours,_where_three_or_more_have_them": {"the 20 with 5 O": 0.08, "the 33 with 6 O": -0.05}}, "Ga": {"atoms": 18, "standard_deviation": 0.2, "least": -0.39, "most": 0.34, "mean_by_neighbours,_where_three_or_more_have_them": {"the 15 with 4 O": 0.0, "the 3 with 5 O": -0.02}}, "O": {"atoms": 108, "standard_deviation": 0.33, "least": -0.99, "most": 0.73, "mean_by_neighbours,_where_three_or_more_have_them": {"the 29 with In2Ga": -0.08, "the 3 with In2Ga2": 0.52, "the 15 with In3": -0.34, "the 24 with In3Ga": 0.14, "the 29 with In4": 0.08, "the 8 with InGa2": -0.01}}}, "mean_binding_energy_of_O_1s_less_a_metal_line's,_less_the_same_in_its_crystalline_oxide_eV": {"In 3d, against In₂O₃": {"r²SCAN": -0.09, "LAK": -0.09, "HSE06": -0.09}, "Ga 2p, against β-Ga₂O₃": {"r²SCAN": -0.37, "LAK": -0.33, "HSE06": -0.36}}, "mean_seconds_for_one_hole_on_16_vCPUs,_with_the_last_two_starting_from_r²SCAN's_orbitals": {"the start in PBEsol": 301, "r²SCAN": 444, "LAK": 601, "HSE06": 2827}, "run_times": ["r²SCAN ground state, with core levels and field gradients, in VASP (180 atoms): 660 s on 16 vCPUs (Intel Xeon).", "single points with a core hole in r²SCAN, then LAK, then HSE06, in VASP, 12 runs (180 atoms): 3,334 to 5,679 s each on 16 vCPUs (AMD EPYC, Intel Xeon).", "LAK ground state, with core levels and field gradients, in VASP (180 atoms): 690 s on 16 vCPUs (AMD EPYC).", "HSE06 ground state, with core levels and field gradients, in VASP (180 atoms): 3,188 s on 16 vCPUs (Intel Xeon)."]}